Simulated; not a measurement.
{"formula": "Rh2S3", "space_group": "Pbcn", "property": "relaxed structure and ground state", "method": {"name": "r²SCAN+rVV10", "program": "dft", "in_general": "The crystal is relaxed with density functional theory in a plane-wave PAW code, using r²SCAN+rVV10, with spin. That is r²SCAN, a meta-GGA functional, with the nonlocal rVV10 term for dispersion forces. DFT starts from a learned potential's guess (PET-MAD or PET-OMat) where that lies near the starting structure, and from the starting structure too where the guess goes far. A few collinear magnetic orders are tried wherever a moment survives, and the relaxation keeps the starting symmetry unless such an order lowers it. All this is at 0 K, for perfectly ordered crystals, without zero-point energy, spin–orbit coupling or a Hubbard U."}, "values": {"volume_Å3_per_atom": 15.61, "density_g_per_cm3": 6.43, "formation_energy_eV_per_atom": -0.647, "cohesive_energy_eV_per_atom": 4.82, "band_gap_eV": 0.47, "least_direct_gap_eV": 0.47, "magnetic_order": "none"}, "structure": {"cell": {"a": 8.485, "b": 5.988, "c": 6.143}, "sites": [["Rh", "8d", 0.1067, 0.2487, 0.0327], ["S", "4c", 0, 0.5481, 0.25], ["S", "8d", 0.1517, 0.1092, 0.3935]], "relaxed_in": "r²SCAN+rVV10", "starting_structure": "a measured one from the Crystallography Open Database", "before_relaxation": {"space_group": "Pbcn", "cell": {"a": 8.462, "b": 5.985, "c": 6.138}, "sites": [["Rh", "8d", 0.1065, 0.2483, 0.0338], ["S", "4c", 0, 0.5475, 0.25], ["S", "8d", 0.1518, 0.1094, 0.393]]}}, "measured": ["Measured at an unlisted temperature: a = 8.462 Å, b = 5.985 Å and c = 6.138 Å (Parthé et al., Acta Crystallographica, 1967; COD 9007492). The relaxed volume is 0.4% larger. In the measured cell, the relaxed fractional coordinates put every atom within 0.01 Å of its measured place."], "notes_on_the_results": {"notes": ["Relaxed Rh₂S₃: space group Pbcn, 20 atoms in the primitive cell, 15.61 Å³ per atom, 6.43 g/cm³", "Neighbours: Rh has 6 S at 2.31 to 2.41 Å [RhS₆ octahedron, angles 79 to 109°]. S1 has 4 Rh (2 at 2.31 and 2 at 2.41 Å). S2 has 4 Rh at 2.34 to 2.40 Å. The shortest Rh–Rh distance is 3.23 Å.", "Formation energy: −0.647 eV per atom, from fcc Rh (space group Fm-3m) and orthorhombic S₈ (space group Fddd).", "Cohesive energy: 4.82 eV per atom, from free atoms. The elements' own are Rh 5.82, S 3.08. The calculated values leave out spin–orbit coupling, which lowers the cohesive energy of this crystal by 0.09 eV per atom, to 4.73. That estimate has only the changes in the elements' own cohesive energies.", "Magnetism: no moments survive from a start with parallel spins.", "Band gap (r²SCAN+rVV10): 0.47 eV, direct, at Γ."]}, "run_times": {"this_calculation": ["r²SCAN+rVV10 single point (20 atoms, 36 k-points, spin-polarised): 38 s on 4 vCPUs (AMD EPYC).", "r²SCAN+rVV10 single point, 2 runs (20 atoms): 9 s (144 k-points) and 13 s (192 k-points) on 16 vCPUs (AMD EPYC).", "r²SCAN+rVV10 relaxation (20 atoms, 72 k-points, 6 steps): 31 s on 16 vCPUs (AMD EPYC).", "r²SCAN+rVV10 single point with band energies, 2 runs (20 atoms, 72 k-points): 10 s (bands at 11 k-points) and 23 s (bands at 107 k-points) on 16 vCPUs (Intel Xeon).", "Together these used 25 vCPU-minutes."]}}